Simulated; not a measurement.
{"formula": "ScZr2Mn", "space_group": "I4/mmm", "property": "magnetocrystalline anisotropy and orbital moments", "method": {"name": "r²SCAN with spin–orbit coupling, in the projected form, by second variation, summed by tetrahedra", "program": "dft", "known_error": "On 20 ferromagnetic metals in our tests, given their measured structures and orders, it had the measured easy direction for 16 and the anisotropy constant within a factor of two for 10, but another order can reverse its sign. r²SCAN has no unique form for spins that can tilt. On 60 random magnets with small cells, in the DFT code but with smearing, older PAW data and coarser k-meshes, the spin–orbit part in its multicollinear form, which we trust less, differed from the projected form's by a median of 21%, and had the other sign for 6. In the projected form, second variation came within 10% of self-consistent runs for 56 of the 58 of those that had both."}, "notes": ["These values belong to the calculated collinear order, which may well not be the real one, and another order would have others.", "The anisotropy is for 0 K, and includes the dipolar energy. We haven't tested the orbital moments against measurements.", "The remaining notes are on the crystal's structure and ground state.", "r²SCAN can give a metal moments that are too large, or that the real one lacks, and can choose the wrong order."], "caution": "The crystal's structure or ground state is in some doubt; see the notes after the results.", "structure": {"cell": {"a": 4.384, "c": 8.88}, "sites": [["Sc", "2a", 0, 0, 0], ["Zr", "4d", 0, 0.5, 0.25], ["Mn", "2b", 0, 0, 0.5]], "relaxed_in": "r²SCAN", "starting_structure": "a calculated one from the Alexandria database"}, "values": {"anisotropy_constant_MJ_per_m3": 0.72, "anisotropy_energy_meV_per_magnetic_atom": 0.38, "easy_axis": "c", "direction_is_clear_of_the_k_point_error": true, "orbital_moments_μB": {"spins along c": {"Sc": -0.003, "Mn": -0.002}, "spins along a": {"Sc": -0.008, "Mn": 0.0}}}, "ground_state": {"method": "r²SCAN", "program": "dft", "energy_above_hull_meV_per_atom": 103, "magnetic_order": "antiferromagnetic"}, "notes_on_the_results": {"notes": ["In the calculated order, spins are parallel out to 4.38 Å, and opposed in all of the Mn–Mn pairs at 5.42 Å and in none at 6.20 Å. The real crystal's pattern can be another.", "Spin–orbit coupling is added to the collinear state by second variation. In r²SCAN the spin moments within atomic spheres are Sc ±0.58, Mn ±4.01 μB. The magnetic atoms are taken to be those of Mn.", "The easy axis is c. Spins at right angles to it, along a, cost 0.385 meV per magnetic atom more, so K = 0.72 MJ/m³, to within about 0.06 from the k-points and how they are summed.", "In meV per magnetic atom, the energy along a less that along c is made of +0.328 from spin–orbit coupling in second variation with smearing, +0.063 from removing the smearing and −0.006 from the dipolar fields between the atoms (without a sample's shape). Half the change in each element's spin–orbit energy is Sc −0.042, Zr +0.283, Mn +0.082. That splits what two elements cause together equally between them, and would add up to the first part if second order were exact.", "Orbital moments are means over a site's atoms, projected on orthogonalised (Löwdin) atomic orbitals, in second variation, and positive where parallel to the atom's spin.", "The dipolar part is summed over the spin density of the run without spin–orbit coupling. It leaves out each atom's field on itself, taking an atom to be all the points that lie nearest to it. With touching spheres as the atoms, it would be −0.008 meV per magnetic atom, in place of −0.006.", "In its projected form, r²SCAN sees the spin density only along the direction that is being tested, so a tilt of the spins away from that direction has no exchange field.", "The finest k-mesh has 5,832 points. The directions' energies are summed on it by tetrahedra, which have no smearing but converge more slowly with the k-mesh. The density, the spin and orbital moments and the elements' shares have a Gaussian smearing of 0.1 eV. The PAW data and the cutoff, of 528 eV, are the defaults of the DFT code.", "The remaining notes are on the crystal's structure and ground state.", "The crystal's relaxation moved far from the starting structure.", "The crystal's relaxation began in space group Immm with 4 atoms in the primitive cell, and ended within 0.03 Å of the higher symmetry of space group I4/mmm."]}, "run_times": {"this_property": ["r²SCAN single point (8 atoms, 216 k-points, spin-polarised): 17 s on 4 vCPUs (Intel Xeon).", "NumPy and SciPy, dipolar sum over the spin density: 4 s on 4 vCPUs (Intel Xeon).", "r²SCAN single point with force-theorem magnetic anisotropy, continued from the converged state, 2 runs (8 atoms, 216 k-points, spin-polarised): 1.9 min (1,728-point k-mesh for the non-self-consistent bands) and 4.5 min (5,832-point k-mesh for the non-self-consistent bands) on 4 vCPUs (Intel Xeon).", "Together these used 27 vCPU-minutes."]}}